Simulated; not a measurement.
{"material": "amorphous Ti₀.₆Zr₀.₄O₁.₂₂N₀.₅₂ on 4H-SiC", "family": "amorphous insulators on GaN and silicon carbide", "design": {"channel": "4H-SiC", "host": "Ti", "guest": "Zr", "share": 0.4, "nitrogen": 0.3}, "what": "one cell of amorphous Ti₀.₆Zr₀.₄O₁.₂₂N₀.₅₂", "formula": "Ti23Zr15N20O46", "method": "Quenched from the melt with the learned potential PET-MAD, which also gave the vibrations, and relaxed with its cell in r²SCAN (our DFT code). The gap with vibrations is from one snapshot, so its difference from the gap at rest is noisy. A gap is at Γ. It passes over one filled level for every 20 anions, and up to as many empty ones that are spread over fewer than ten atoms. The optical permittivity is from r²SCAN in VASP.", "check_against_measurements": {"summary": "Barriers for holes were compared with 18 photoemission values from three groups, mostly of simple oxides on GaN. A change of insulator within one group's values was 0.63 eV off, against 1.03 eV for predicting no change, but among the metal oxides alone it was hardly better than predicting no change. Barriers for electrons failed the same check (1.6 eV off, no better than no change), and oxynitrides, the interface's own dipole and the other properties are unchecked.", "properties": {"barrier for holes": {"bar": "missed, with an error in a change of 0.63 eV, where 0.5 was allowed and predicting no change gives 1.03", "least_change_taken_as_resolved": "0.65 eV"}}, "failed": {"barrier for electrons": "an error in a change of 1.63 eV, against a bar of 0.50 and 1.60 for predicting no change"}}, "known_limit": "Against 12 measured cases on GaN and SiC, ten of this method's conduction edges were within about 0.8 eV, as often high as low. MgO's was about 3 eV too low, and that of an oxide of Al and Ti 1.5 eV too high. So a change in the barrier for electrons between insulators was no better than predicting none.", "caveats": ["By our own rule, a cell is partly crystallised if its cations' strongest Bragg peak is over half a perfect crystal's. Glassy ones have 0.15 to 0.4 of it, and some lie between.", "The hybrid's gaps of these glasses can miss those of real films by about 2 eV either way. Silica's is 9.9 eV against a measured 8.9 (Afanas'ev and Stesmans, 2000), and MgO's barriers on GaN are 2.3 eV for holes and 0.1 for electrons, against a measured 1.2 and 2.8 (Supardan and colleagues, 2019)."], "quench_ps": 14.7, "partly_crystallised": false, "density_g_cm3": 4.545, "optical_permittivity_zz": 6.297, "gap_ev": {"r2scan": 2.48, "hse06": 3.354, "dielectric_dependent_pbe0": 3.355, "dielectric_dependent_pbe0_with_vibrations": 3.286}, "cations": {"Ti": {"anions_around": 5.609, "median_bond_angstrom": 1.969}, "Zr": {"anions_around": 6.333, "median_bond_angstrom": 2.163}}, "largest_force_left_ev_angstrom": 0.047, "structure_from_learned_potential": {"lattice_angstrom": [[10.871, 0.0, 0.0], [0.0, 10.871, 0.0], [0.0, 0.0, 10.871]], "sites_fractional": [["Ti", 0.4882, 0.4795, 0.5769], ["Ti", 0.9317, 0.5692, 0.0758], ["O", 0.2261, 0.3318, 0.3243], ["O", 0.1613, 0.0632, 0.2686], ["O", 0.3152, 0.7677, 0.9453], ["O", 0.6677, 0.3542, 0.0201], ["N", 0.0904, 0.9938, 0.9852], ["Zr", 0.6827, 0.6943, 0.0848], ["O", 0.9918, 0.4265, 0.9232], ["Zr", 0.9165, 0.0068, 0.7974], ["Ti", 0.7567, 0.2478, 0.1381], ["O", 0.38, 0.6121, 0.6592], ["Zr", 0.9188, 0.5654, 0.7941], ["Zr", 0.1682, 0.3808, 0.9851], ["Ti", 0.9113, 0.1909, 0.4273], ["Ti", 0.2807, 0.2018, 0.2344], ["O", 0.5942, 0.2924, 0.6471], ["O", 0.8459, 0.9099, 0.9467], ["O", 0.7729, 0.1933, 0.5326], ["N", 0.7928, 0.5855, 0.9489], ["O", 0.1228, 0.5363, 0.104], ["Ti", 0.812, 0.713, 0.5748], ["Ti", 0.1814, 0.1073, 0.7832], ["N", 0.7702, 0.1329, 0.8326], ["Zr", 0.5362, 0.2616, 0.3769], ["O", 0.0428, 0.5158, 0.3398], ["N", 0.6138, 0.8665, 0.0679], ["Zr", 0.7172, 0.9896, 0.5067], ["Zr", 0.2458, 0.8861, 0.2773], ["O", 0.6164, 0.5957, 0.2388], ["O", 0.8428, 0.9438, 0.643], ["N", 0.3574, 0.978, 0.1381], ["O", 0.7934, 0.3904, 0.7796], ["O", 0.8977, 0.2185, 0.0344], ["Ti", 0.8904, 0.2663, 0.8671], ["O", 0.3566, 0.1478, 0.4204], ["Ti", 0.0277, 0.4359, 0.4916], ["Zr", 0.4291, 0.6389, 0.855], ["O", 0.3511, 0.5173, 0.213], ["O", 0.8476, 0.4689, 0.1838], ["N", 0.0221, 0.6961, 0.9397], ["N", 0.4236, 0.8768, 0.3734], ["Zr", 0.2532, 0.2811, 0.515], ["Ti", 0.6199, 0.7157, 0.3878], ["O", 0.5675, 0.0133, 0.8686], ["N", 0.8781, 0.7184, 0.1464], ["O", 0.8934, 0.2095, 0.2605], ["Ti", 0.3942, 0.3432, 0.8311], ["O", 0.6648, 0.3439, 0.2618], ["O", 0.8831, 0.0194, 0.4145], ["N", 0.5578, 0.0302, 0.6304], ["O", 0.0426, 0.4851, 0.6656], ["O", 0.4168, 0.377, 0.464], ["Ti", 0.7585, 0.4866, 0.3354], ["O", 0.251, 0.1402, 0.6406], ["Ti", 0.6158, 0.1487, 0.7545], ["Zr", 0.5425, 0.972, 0.2162], ["O", 0.1764, 0.697, 0.6187], ["N", 0.0574, 0.2679, 0.4928], ["N", 0.7766, 0.6448, 0.4062], ["Ti", 0.2636, 0.9301, 0.0014], ["N", 0.0123, 0.1783, 0.7973], ["N", 0.1709, 0.2427, 0.1049], ["Ti", 0.216, 0.5371, 0.6868], ["O", 0.5253, 0.4777, 0.7782], ["O", 0.9548, 0.9451, 0.1853], ["O", 0.5013, 0.2291, 0.8548], ["O", 0.3174, 0.0022, 0.8516], ["O", 0.7849, 0.5617, 0.6451], ["Ti", 0.4584, 0.9287, 0.7545], ["Zr", 0.3362, 0.7402, 0.5091], ["Ti", 0.6642, 0.4734, 0.9044], ["Zr", 0.8695, 0.8302, 0.3046], ["O", 0.0905, 0.9613, 0.727], ["N", 0.2332, 0.5511, 0.8566], ["O", 0.1628, 0.8037, 0.1185], ["O", 0.5833, 0.0771, 0.388], ["N", 0.3612, 0.8945, 0.6158], ["N", 0.5523, 0.5805, 0.994], ["O", 0.2057, 0.4819, 0.4957], ["O", 0.5214, 0.7789, 0.7897], ["N", 0.6855, 0.8641, 0.316], ["Ti", 0.2095, 0.5225, 0.3164], ["Ti", 0.9897, 0.8501, 0.0393], ["Ti", 0.176, 0.6636, 0.9947], ["Zr", 0.033, 0.1166, 0.1353], ["N", 0.6713, 0.1033, 0.1242], ["O", 0.3252, 0.3873, 0.67], ["O", 0.8595, 0.3923, 0.451], ["O", 0.3732, 0.4069, 0.9885], ["N", 0.636, 0.4419, 0.479], ["O", 0.4869, 0.6278, 0.4683], ["Ti", 0.7377, 0.3687, 0.594], ["Ti", 0.426, 0.0041, 0.5003], ["N", 0.4457, 0.2637, 0.2143], ["O", 0.6679, 0.7991, 0.5494], ["Ti", 0.6906, 0.9974, 0.9837], ["O", 0.1754, 0.8925, 0.4531], ["Zr", 0.0689, 0.8413, 0.5912], ["Zr", 0.4925, 0.441, 0.1404], ["O", 0.2403, 0.2629, 0.8541], ["O", 0.9425, 0.7801, 0.4692], ["O", 0.9371, 0.7284, 0.7011], ["O", 0.2415, 0.6899, 0.3459]]}, "structure_after_r2scan": {"lattice_angstrom": [[10.922, -0.007, -0.142], [-0.007, 10.658, -0.16], [-0.142, -0.16, 10.945]], "sites_fractional": [["Ti", 0.4924, 0.484, 0.5764], ["Ti", 0.9232, 0.5612, 0.071], ["O", 0.2307, 0.3214, 0.3188], ["O", 0.1631, 0.0659, 0.2748], ["O", 0.3083, 0.7693, 0.9415], ["O", 0.6648, 0.3567, 0.0416], ["N", 0.0767, 0.98, 0.987], ["Zr", 0.6746, 0.6989, 0.0881], ["O", 0.983, 0.4275, 0.9223], ["Zr", 0.9344, 0.0019, 0.8224], ["Ti", 0.7592, 0.2455, 0.1394], ["O", 0.3736, 0.6228, 0.6578], ["Zr", 0.9091, 0.5659, 0.7919], ["Zr", 0.1582, 0.3601, 0.9773], ["Ti", 0.9076, 0.2006, 0.4245], ["Ti", 0.2885, 0.188, 0.2224], ["O", 0.5897, 0.3033, 0.6346], ["O", 0.842, 0.9042, 0.954], ["O", 0.7848, 0.2035, 0.5504], ["N", 0.7833, 0.5787, 0.9515], ["O", 0.1298, 0.523, 0.0997], ["Ti", 0.8113, 0.7155, 0.5662], ["Ti", 0.1892, 0.1089, 0.7755], ["N", 0.7754, 0.1249, 0.8255], ["Zr", 0.543, 0.2577, 0.3902], ["O", 0.0399, 0.5053, 0.3343], ["N", 0.5942, 0.8661, 0.0438], ["Zr", 0.7335, 0.014, 0.5482], ["Zr", 0.2396, 0.8833, 0.2808], ["O", 0.6174, 0.5681, 0.2352], ["O", 0.8763, 0.9475, 0.6476], ["N", 0.3483, 0.9834, 0.1403], ["O", 0.7868, 0.3859, 0.7784], ["O", 0.8978, 0.2148, 0.0335], ["Ti", 0.8908, 0.2677, 0.8695], ["O", 0.3719, 0.1442, 0.4288], ["Ti", 0.0281, 0.4408, 0.4876], ["Zr", 0.4368, 0.6625, 0.8463], ["O", 0.3559, 0.5152, 0.2273], ["O", 0.8479, 0.4545, 0.1792], ["N", 0.0197, 0.6839, 0.9413], ["N", 0.4176, 0.875, 0.3656], ["Zr", 0.2549, 0.2798, 0.5064], ["Ti", 0.6137, 0.6958, 0.3738], ["O", 0.5513, 0.0591, 0.8789], ["N", 0.8749, 0.7134, 0.148], ["O", 0.9071, 0.2061, 0.2572], ["Ti", 0.3851, 0.3737, 0.8368], ["O", 0.6924, 0.3081, 0.2873], ["O", 0.86, 0.0204, 0.4098], ["N", 0.5647, 0.0487, 0.6436], ["O", 0.0412, 0.4886, 0.6667], ["O", 0.4151, 0.379, 0.4647], ["Ti", 0.7603, 0.4768, 0.3245], ["O", 0.2383, 0.1422, 0.6308], ["Ti", 0.6181, 0.1728, 0.7686], ["Zr", 0.5412, 0.9694, 0.2074], ["O", 0.1712, 0.7033, 0.62], ["N", 0.0554, 0.2674, 0.4863], ["N", 0.7746, 0.6391, 0.402], ["Ti", 0.2561, 0.9313, 0.0008], ["N", 0.0252, 0.1842, 0.8196], ["N", 0.1757, 0.2231, 0.0951], ["Ti", 0.2145, 0.5405, 0.6842], ["O", 0.5317, 0.5068, 0.7655], ["O", 0.9647, 0.9347, 0.1986], ["O", 0.5299, 0.2984, 0.8604], ["O", 0.3136, 0.007, 0.8554], ["O", 0.7776, 0.5637, 0.6425], ["Ti", 0.4599, 0.952, 0.7543], ["Zr", 0.3278, 0.7438, 0.51], ["Ti", 0.6489, 0.4667, 0.9082], ["Zr", 0.8528, 0.8334, 0.3068], ["O", 0.0984, 0.9588, 0.7378], ["N", 0.2488, 0.5401, 0.855], ["O", 0.1633, 0.7952, 0.1155], ["O", 0.5963, 0.0626, 0.3965], ["N", 0.3737, 0.9028, 0.6119], ["N", 0.5397, 0.5776, 0.9925], ["O", 0.2039, 0.482, 0.4927], ["O", 0.5321, 0.8053, 0.792], ["N", 0.6637, 0.8229, 0.2679], ["Ti", 0.2083, 0.5146, 0.3114], ["Ti", 0.9855, 0.8371, 0.0488], ["Ti", 0.1764, 0.6523, 0.9931], ["Zr", 0.0302, 0.1112, 0.143], ["N", 0.6792, 0.0904, 0.122], ["O", 0.3228, 0.3907, 0.6693], ["O", 0.86, 0.393, 0.4527], ["O", 0.3536, 0.3954, 0.0064], ["N", 0.6332, 0.445, 0.4718], ["O", 0.4862, 0.637, 0.4737], ["Ti", 0.7371, 0.3795, 0.5927], ["Ti", 0.4461, 0.0001, 0.4912], ["N", 0.4564, 0.2534, 0.2219], ["O", 0.6821, 0.8206, 0.5265], ["Ti", 0.6826, 0.9941, 0.976], ["O", 0.1733, 0.8918, 0.4569], ["Zr", 0.0617, 0.8485, 0.5906], ["Zr", 0.4819, 0.4305, 0.1382], ["O", 0.2575, 0.2608, 0.8477], ["O", 0.9395, 0.7784, 0.4638], ["O", 0.9347, 0.7263, 0.6973], ["O", 0.2335, 0.6865, 0.3452]]}, "run_times": ["r²SCAN and HSE06 on the channel's crystal in our DFT code (8 atoms): 8 s on 16 vCPUs (Intel Xeon).", "melt, quench and vibrations of the glass with PET-MAD, 6 runs (104 atoms): 2,032 to 2,480 s each on 4 vCPUs (AMD EPYC).", "r²SCAN relaxation of the glass in our DFT code, 6 runs (104 atoms): 217 to 695 s each on 16 vCPUs (Intel Xeon).", "levels of the glass in our DFT code, once with HSE06 and twice with dielectric-dependent PBE0, 6 runs (104 atoms): 443 to 701 s each on 16 vCPUs (Intel Xeon).", "melt and quench of the insulator on the channel with PET-MAD, 10 runs (280 atoms): 1,261 to 2,161 s each on 16 vCPUs (AMD EPYC).", "r²SCAN relaxation of the stack in our DFT code, 10 runs (376 atoms): 255 to 685 s each on 16 vCPUs (Intel Xeon)."]}